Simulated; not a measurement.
{"formula": "ZnAl2S4", "space_group": "Fd-3m", "property": "Seebeck coefficient against doping and temperature", "of": {"carriers": "holes"}, "method": {"name": "Boltzmann equation at a constant relaxation time, on r²SCAN's bands with spin–orbit coupling", "program": "The DFT code and BoltzTraP2 26.3.1"}, "notes": ["BoltzTraP2 interpolated the bands from 137 k-points that symmetry leaves distinct, and misses further points near the edges by about 1 meV.", "Each mass is that of one parabolic band with as many holes and the same conductivity or Seebeck coefficient.", "While one sign of carrier conducts, the coefficient depends on how the relaxation time changes with energy, and not on its length. The second set of values has scattering in proportion to the density of states, which in doped crystals missed measurements by more, nearly always falling short, and sometimes had the wrong sign.", "Doping only moves the Fermi level in the static crystal's bands, which is crude at 10²¹ per cm³. Phonon drag and polarons are left out, and whether the crystal can be so doped or so heated isn't calculated.", "The remaining notes are on the crystal's structure and ground state.", "The gap in r²SCAN is typically 20 to 30% too narrow, by our tests."], "caution": "Some of these results are doubtful; see the notes after them.", "values": {"net_doping_per_cm3": [1e+18, 1e+19, 1e+20, 1e+21], "seebeck_coefficient_microvolt_per_K": {"300 K": [690, 492, 294, 108], "600 K": [753, 555, 357, 160], "900 K": [788, 590, 391, 194]}, "seebeck_coefficient_with_scattering_by_density_of_states_microvolt_per_K": {"300 K": [667, 468, 273, 91], "600 K": [730, 532, 334, 138], "900 K": [763, 564, 366, 168]}, "conductivity_over_relaxation_time_1e18_per_ohm_m_s": {"300 K": [0.033, 0.33, 3.3, 32], "600 K": [0.031, 0.31, 3.1, 30], "900 K": [0.028, 0.28, 2.8, 26]}, "fermi_level_below_the_valence_band_top_eV": {"300 K": [-0.15, -0.09, -0.02, 0.07], "600 K": [-0.34, -0.22, -0.1, 0.04], "900 K": [-0.55, -0.38, -0.2, 0.01]}, "conductivity_mass_in_electron_masses": {"300 K": [0.84, 0.84, 0.84, 0.87], "600 K": [0.91, 0.91, 0.91, 0.95], "900 K": [1.0, 1.0, 1.0, 1.1]}, "seebeck_mass_in_electron_masses": {"300 K": [4.6, 4.6, 4.5, 4.0], "600 K": [3.7, 3.7, 3.7, 3.4], "900 K": [3.3, 3.3, 3.2, 3.0]}, "highest_power_factor_over_relaxation_time_1e10_W_per_m_K2_s": {"300 K": 42, "600 K": 77, "900 K": 99}, "doping_at_that_power_factor_per_cm3": {"300 K": 5e+20, "600 K": 8e+20, "900 K": 1e+21}, "seebeck_coefficient_at_that_power_factor_microvolt_per_K": {"300 K": 160, "600 K": 176, "900 K": 194}, "gap_of_these_bands_eV": 2.9}, "structure": {"origin_choice": 2, "cell": {"a": 10.017}, "sites": [["Zn", "8a", 0.125, 0.125, 0.125], ["Al", "16d", 0.5, 0.5, 0.5], ["S", "32e", 0.2593, 0.2593, 0.2593]], "relaxed_in": "r²SCAN", "starting_structure": "a measured one from the Crystallography Open Database"}, "ground_state": {"method": "r²SCAN", "program": "dft", "energy_above_hull_meV_per_atom": 0, "magnetic_order": "none"}, "notes_on_the_results": {"notes": ["The bands have a gap of 2.90 eV, against a gap of 2.92 eV without spin–orbit coupling.", "Within 0.3 eV of their top, the valence bands have maxima at Γ (one valley, shared by 2 bands) and at Γ (one valley, 0.09 eV lower).", "The highest power factor is sought among the dopings of 10¹⁷ to 10²¹ per cm³ that give the coefficient the carriers' own sign, and leave the Fermi level within 0.5 eV of the gap. At 900 K it is still rising at one of those limits."], "on_the_method": {"known_error": "In our only tests with gaps over 1 eV in r²SCAN, on three oxides and TiCoSb, whose gaps reach 2.2 eV, it fell short of all 14 measured coefficients, typically by a third."}}, "run_times": {"this_property": ["r²SCAN+SOC single point with band energies, 3 runs (14 atoms, 4×4×4 k-mesh): from 8 s (bands at 16 k-points) to 18 s (bands at 84 k-points) on 16 vCPUs (AMD EPYC), summing to 42 s.", "BoltzTraP2, band interpolation and Boltzmann transport (14 atoms, 16 bands, 137 irreducible k-points): 6 s on 4 vCPUs (AMD EPYC).", "BoltzTraP2, band interpolation and search for valleys (14 atoms, 16 bands, 137 irreducible k-points): 3 s on 4 vCPUs (AMD EPYC).", "Together these used 12 vCPU-minutes."]}}